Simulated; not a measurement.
{"formula": "MgMnGe", "space_group": "P4/nmm", "property": "surface energy and work function", "of": {"face": "(0 0 1)", "termination": "Mg, with Ge at 0.61 Å beneath it as cut"}, "method": {"name": "r²SCAN on a slab", "program": "dft", "known_error": "In our r²SCAN tests on four faces of Fe and Ni, work functions were 0.25 to 1.0 eV too low, and Fe's mean surface energy matched measurement; other magnets' are untested."}, "notes": ["The slab was started in the crystal's magnetic order, and no other was tried at the face.", "The surface stress is rough: in our test on one face of a metal, it went from 0.8 to 1.9 N/m with the mesh and the thickness.", "The moments are sizes, for each element's outermost atoms, however deep those lie. Each is within a sphere whose radius is about 0.4 of its atom's shortest bond, so a change in that bond at the face changes the value by that alone.", "The cut breaks 12.4 Mg–Ge (2.73 Å) bonds per nm², for the two new faces together.", "The slab is bare and stoichiometric. A learned potential (PET-OMat) chose its cut and starting positions, from which r²SCAN relaxed it. A reconstruction may have been missed, and no other thickness was tried.", "The remaining notes are on the crystal's structure and ground state.", "r²SCAN can give a metal moments that are too large, or that the real one lacks, and can choose the wrong order.", "r²SCAN's large moments on Mn made several metals' volumes over 5% too large in our tests."], "structure": {"origin_choice": 2, "cell": {"a": 4.012, "c": 6.538}, "sites": [["Mg", "2c", 0.25, 0.25, 0.3377], ["Mn", "2a", 0.75, 0.25, 0], ["Ge", "2c", 0.25, 0.25, 0.7556]], "relaxed_in": "r²SCAN", "starting_structure": "a measured one from the Crystallography Open Database", "slab": {"atoms": 12, "thickness_A": 13.1, "surface_cell": {"a": 4.01, "b": 4.01, "gamma": 90.0}}}, "values": {"surface_energy_J_per_m2": 0.82, "work_function_eV": 3.46, "tensile_surface_stress_averaged_over_directions_N_per_m": 1.0, "outer_atoms_move_out_from_slab_middle_A": {"Mg": -0.12}, "moment_within_spheres_of_topmost_atoms_μB": {"Mn": 3.61}, "their_moment_within_spheres_in_the_crystal_μB": {"Mn": 3.58}}, "ground_state": {"method": "r²SCAN", "program": "dft", "energy_above_hull_meV_per_atom": 0, "magnetic_order": "antiferromagnetic"}, "run_times": {"this_property": ["The learned potential PET-OMat, first guess at the structure, which DFT may not use (6 atoms): 7 s on 4 vCPUs (Intel Xeon).", "The learned potential PET-OMat, screening and relaxations of candidate slabs, 3 runs (at most 96 atoms): from 26 s (1 face) to 2.2 min (12 faces) on 16 vCPUs, summing to 3.2 min.", "r²SCAN relaxation in a fixed cell, 3 runs (spin-polarised, cell with vacuum): from 12 s (12 atoms, 81 k-points, 4 steps) to 1.7 min (24 atoms, 45 k-points, 5 steps) on 16 vCPUs (AMD EPYC), summing to 3.0 min.", "r²SCAN single point, 6 runs (spin-polarised): from 13 s (6 atoms, 1,960 k-points) to 1.8 min (24 atoms, 112 k-points, cell with vacuum) on 16 vCPUs (AMD EPYC), summing to 5.0 min.", "Together these used 3.0 vCPU-hours.", "These runs were for 3 cuts of its faces together."]}}